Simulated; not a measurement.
{"series": "the step X–H → bare X + H in a nearby bond (X is the site's own atom), at the dangling bonds in a stack of SiO₂ on Si(001)", "what_changes": "the site", "about": "These values are gathered from the members' own records, and the series may have further members that aren't given here. A pair of members is compared in the methods that have both. The methods disagree on it if two put it in opposite orders, each by more than any stated margin, and it's otherwise too close to tell if one is within that margin. Signs are counted likewise. A percentage is null where the mean size is within the margin. Agreement between methods doesn't show that they're right.", "quantities": [{"quantity": "the barrier from the start, in eV", "methods_and_checks": ["Plane-wave PAW DFT, with waves that fade out about a cutoff of 510 eV and end at 561, the one k-point (¼, ¼, ¼) and 0.01 eV of Gaussian smearing. A learned potential proposed each route, and r²SCAN and HSE06 each relaxed its ends and its elastic band, unless a member's note says otherwise. The other hybrids are single points on HSE06's path, and the other functionals on r²SCAN's. Each member has its own lowest route, so the partner atoms can differ, as well as what the series changes. A route has a start and an end. Each is this route's own local minimum, with the reactants or the products side by side, and their lowest form can lie well under it. Against 10 measured activation energies of H₂'s reaction with dangling bonds and of the H's loss, with zero-point terms, HSE06 was 0.35 eV off on average (16% of their size). That missed our marks, but beat predicting no change between like cases. The others' mean misses were: HISS 0.36 eV (17%), r²SCAN 0.39 eV (18%). At the Si and Ge of a channel, its barriers counted from H₂ in the gas were on average 0.33 eV too low (21%), and its energies to free an H atom 0.48 eV too high (18%). Some of the measured barriers count from H₂ dissolved in the oxide, which could move that first error by 0.1 eV (6%) either way. Those are all in Si, SiGe, SiC or SiO₂, and no other material's, passivant's or step's energy was checked."], "members": [{"member": "a dangling bond on Si, backed by three Si (a model of the Pb1 centre), at H136, 0.6 Å into the Si from interface 2, Si(001) under SiO₂", "HSE06": 2.64, "HISS": 2.91, "r²SCAN": 2.53, "RPBE": 2.42}, {"member": "a dangling bond on Si, backed by three Si, at H137, 0.7 Å into the Si from interface 2, Si(001) under SiO₂", "note": "In r²SCAN another route's end, with the products placed otherwise, lies 0.28 eV under this one's, so the barrier from there is that much higher.", "HSE06": 2.33, "HISS": 2.58, "r²SCAN": 2.24, "RPBE": 2.1}, {"member": "a dangling bond on Si, backed by two Si and one O, at H133, 1.2 Å into the Si from interface 1, Si(001) under SiO₂", "HSE06": 2.93, "HISS": 3.21, "r²SCAN": 2.86, "RPBE": 2.68}], "agreement": {"margin": 0.05, "all methods": {"on_each_member's_sign": {"agree": 3, "disagree": 0}, "on_each_pair's_order": {"agree": 3, "disagree": 0}}, "HISS against HSE06": {"on_each_member's_sign": {"agree": 3, "disagree": 0}, "on_each_pair's_order": {"agree": 3, "disagree": 0}, "mean_difference": 0.267, "mean_absolute_difference_as_percent_of_the_mean_size": 10.1, "mean_absolute_difference_in_changes_between_members_as_percent_of_their_mean_size": 5.0}, "r²SCAN against HSE06": {"on_each_member's_sign": {"agree": 3, "disagree": 0}, "on_each_pair's_order": {"agree": 3, "disagree": 0}, "mean_difference": -0.09, "mean_absolute_difference_as_percent_of_the_mean_size": 3.4, "mean_absolute_difference_in_changes_between_members_as_percent_of_their_mean_size": 6.7}, "RPBE against HSE06": {"on_each_member's_sign": {"agree": 3, "disagree": 0}, "on_each_pair's_order": {"agree": 3, "disagree": 0}, "mean_difference": -0.233, "mean_absolute_difference_as_percent_of_the_mean_size": 8.9, "mean_absolute_difference_in_changes_between_members_as_percent_of_their_mean_size": 5.0}}}, {"quantity": "the reverse barrier, in eV", "methods_and_checks": ["Plane-wave PAW DFT, with waves that fade out about a cutoff of 510 eV and end at 561, the one k-point (¼, ¼, ¼) and 0.01 eV of Gaussian smearing. A learned potential proposed each route, and r²SCAN and HSE06 each relaxed its ends and its elastic band, unless a member's note says otherwise. The other hybrids are single points on HSE06's path, and the other functionals on r²SCAN's. Each member has its own lowest route, so the partner atoms can differ, as well as what the series changes. A route has a start and an end. Each is this route's own local minimum, with the reactants or the products side by side, and their lowest form can lie well under it. Against 10 measured activation energies of H₂'s reaction with dangling bonds and of the H's loss, with zero-point terms, HSE06 was 0.35 eV off on average (16% of their size). That missed our marks, but beat predicting no change between like cases. The others' mean misses were: HISS 0.36 eV (17%), r²SCAN 0.39 eV (18%). At the Si and Ge of a channel, its barriers counted from H₂ in the gas were on average 0.33 eV too low (21%), and its energies to free an H atom 0.48 eV too high (18%). Some of the measured barriers count from H₂ dissolved in the oxide, which could move that first error by 0.1 eV (6%) either way. Those are all in Si, SiGe, SiC or SiO₂, and no other material's, passivant's or step's energy was checked."], "members": [{"member": "a dangling bond on Si, backed by three Si (a model of the Pb1 centre), at H136, 0.6 Å into the Si from interface 2, Si(001) under SiO₂", "HSE06": 0.67, "HISS": 0.78, "r²SCAN": 0.65, "RPBE": 0.59}, {"member": "a dangling bond on Si, backed by three Si, at H137, 0.7 Å into the Si from interface 2, Si(001) under SiO₂", "note": "In r²SCAN another route's end, with the products placed otherwise, lies 0.28 eV under this one's, so the barrier from there is that much higher.", "HSE06": 0.31, "HISS": 0.38, "r²SCAN": 0.29, "RPBE": 0.25}, {"member": "a dangling bond on Si, backed by two Si and one O, at H133, 1.2 Å into the Si from interface 1, Si(001) under SiO₂", "HSE06": 0.51, "HISS": 0.59, "r²SCAN": 0.52, "RPBE": 0.45}], "agreement": {"margin": 0.05, "all methods": {"on_each_member's_sign": {"agree": 3, "disagree": 0}, "on_each_pair's_order": {"agree": 3, "disagree": 0}}, "HISS against HSE06": {"on_each_member's_sign": {"agree": 3, "disagree": 0}, "on_each_pair's_order": {"agree": 3, "disagree": 0}, "mean_difference": 0.0867, "mean_absolute_difference_as_percent_of_the_mean_size": 17.4, "mean_absolute_difference_in_changes_between_members_as_percent_of_their_mean_size": 11.1}, "r²SCAN against HSE06": {"on_each_member's_sign": {"agree": 3, "disagree": 0}, "on_each_pair's_order": {"agree": 3, "disagree": 0}, "mean_difference": -0.01, "mean_absolute_difference_as_percent_of_the_mean_size": 3.4, "mean_absolute_difference_in_changes_between_members_as_percent_of_their_mean_size": 8.3}, "RPBE against HSE06": {"on_each_member's_sign": {"agree": 3, "disagree": 0}, "on_each_pair's_order": {"agree": 3, "disagree": 0}, "mean_difference": -0.0667, "mean_absolute_difference_as_percent_of_the_mean_size": 13.4, "mean_absolute_difference_in_changes_between_members_as_percent_of_their_mean_size": 5.6}}}, {"quantity": "the reaction energy, in eV", "methods_and_checks": ["Plane-wave PAW DFT, with waves that fade out about a cutoff of 510 eV and end at 561, the one k-point (¼, ¼, ¼) and 0.01 eV of Gaussian smearing. A learned potential proposed each route, and r²SCAN and HSE06 each relaxed its ends and its elastic band, unless a member's note says otherwise. The other hybrids are single points on HSE06's path, and the other functionals on r²SCAN's. Each member has its own lowest route, so the partner atoms can differ, as well as what the series changes. A route has a start and an end. Each is this route's own local minimum, with the reactants or the products side by side, and their lowest form can lie well under it. Against 10 measured activation energies of H₂'s reaction with dangling bonds and of the H's loss, with zero-point terms, HSE06 was 0.35 eV off on average (16% of their size). That missed our marks, but beat predicting no change between like cases. The others' mean misses were: HISS 0.36 eV (17%), r²SCAN 0.39 eV (18%). At the Si and Ge of a channel, its barriers counted from H₂ in the gas were on average 0.33 eV too low (21%), and its energies to free an H atom 0.48 eV too high (18%). Some of the measured barriers count from H₂ dissolved in the oxide, which could move that first error by 0.1 eV (6%) either way. Those are all in Si, SiGe, SiC or SiO₂, and no other material's, passivant's or step's energy was checked."], "members": [{"member": "a dangling bond on Si, backed by three Si (a model of the Pb1 centre), at H136, 0.6 Å into the Si from interface 2, Si(001) under SiO₂", "HSE06": 1.97, "HISS": 2.13, "r²SCAN": 1.88, "RPBE": 1.83}, {"member": "a dangling bond on Si, backed by three Si, at H137, 0.7 Å into the Si from interface 2, Si(001) under SiO₂", "note": "In r²SCAN another route's end, with the products placed otherwise, lies 0.28 eV under this one's, so the barrier from there is that much higher.", "HSE06": 2.01, "HISS": 2.2, "r²SCAN": 1.95, "RPBE": 1.85}, {"member": "a dangling bond on Si, backed by two Si and one O, at H133, 1.2 Å into the Si from interface 1, Si(001) under SiO₂", "HSE06": 2.42, "HISS": 2.62, "r²SCAN": 2.35, "RPBE": 2.23}], "agreement": {"margin": 0.05, "all methods": {"on_each_member's_sign": {"agree": 3, "disagree": 0}, "on_each_pair's_order": {"agree": 2, "disagree": 0, "too_close_to_tell": 1}}, "HISS against HSE06": {"on_each_member's_sign": {"agree": 3, "disagree": 0}, "on_each_pair's_order": {"agree": 2, "disagree": 0, "too_close_to_tell": 1}, "mean_difference": 0.183, "mean_absolute_difference_as_percent_of_the_mean_size": 8.6, "mean_absolute_difference_in_changes_between_members_as_percent_of_their_mean_size": 8.9}, "r²SCAN against HSE06": {"on_each_member's_sign": {"agree": 3, "disagree": 0}, "on_each_pair's_order": {"agree": 2, "disagree": 0, "too_close_to_tell": 1}, "mean_difference": -0.0733, "mean_absolute_difference_as_percent_of_the_mean_size": 3.4, "mean_absolute_difference_in_changes_between_members_as_percent_of_their_mean_size": 6.7}, "RPBE against HSE06": {"on_each_member's_sign": {"agree": 3, "disagree": 0}, "on_each_pair's_order": {"agree": 2, "disagree": 0, "too_close_to_tell": 1}, "mean_difference": -0.163, "mean_absolute_difference_as_percent_of_the_mean_size": 7.7, "mean_absolute_difference_in_changes_between_members_as_percent_of_their_mean_size": 11.1}}}, {"quantity": "the top's height over the separated reactants, with the site neutral, any molecule in the gas and any carrier at the band edge of Si, in eV", "methods_and_checks": ["Plane-wave PAW DFT, with waves that fade out about a cutoff of 510 eV and end at 561, the one k-point (¼, ¼, ¼) and 0.01 eV of Gaussian smearing. A learned potential proposed each route, and r²SCAN and HSE06 each relaxed its ends and its elastic band, unless a member's note says otherwise. The other hybrids are single points on HSE06's path, and the other functionals on r²SCAN's. Each member has its own lowest route, so the partner atoms can differ, as well as what the series changes. A route has a start and an end. Each is this route's own local minimum, with the reactants or the products side by side, and their lowest form can lie well under it. Against 10 measured activation energies of H₂'s reaction with dangling bonds and of the H's loss, with zero-point terms, HSE06 was 0.35 eV off on average (16% of their size). That missed our marks, but beat predicting no change between like cases. The others' mean misses were: HISS 0.36 eV (17%), r²SCAN 0.39 eV (18%). At the Si and Ge of a channel, its barriers counted from H₂ in the gas were on average 0.33 eV too low (21%), and its energies to free an H atom 0.48 eV too high (18%). Some of the measured barriers count from H₂ dissolved in the oxide, which could move that first error by 0.1 eV (6%) either way. Those are all in Si, SiGe, SiC or SiO₂, and no other material's, passivant's or step's energy was checked."], "members": [{"member": "a dangling bond on Si, backed by three Si (a model of the Pb1 centre), at H136, 0.6 Å into the Si from interface 2, Si(001) under SiO₂", "HSE06": 2.64, "HISS": 2.91, "r²SCAN": 2.53, "RPBE": 2.41}, {"member": "a dangling bond on Si, backed by three Si, at H137, 0.7 Å into the Si from interface 2, Si(001) under SiO₂", "note": "In r²SCAN another route's end, with the products placed otherwise, lies 0.28 eV under this one's, so the barrier from there is that much higher.", "HSE06": 2.33, "HISS": 2.58, "r²SCAN": 2.24, "RPBE": 2.1}, {"member": "a dangling bond on Si, backed by two Si and one O, at H133, 1.2 Å into the Si from interface 1, Si(001) under SiO₂", "HSE06": 2.93, "HISS": 3.2, "r²SCAN": 2.86, "RPBE": 2.68}], "agreement": {"margin": 0.05, "all methods": {"on_each_member's_sign": {"agree": 3, "disagree": 0}, "on_each_pair's_order": {"agree": 3, "disagree": 0}}, "HISS against HSE06": {"on_each_member's_sign": {"agree": 3, "disagree": 0}, "on_each_pair's_order": {"agree": 3, "disagree": 0}, "mean_difference": 0.263, "mean_absolute_difference_as_percent_of_the_mean_size": 10.0, "mean_absolute_difference_in_changes_between_members_as_percent_of_their_mean_size": 3.3}, "r²SCAN against HSE06": {"on_each_member's_sign": {"agree": 3, "disagree": 0}, "on_each_pair's_order": {"agree": 3, "disagree": 0}, "mean_difference": -0.09, "mean_absolute_difference_as_percent_of_the_mean_size": 3.4, "mean_absolute_difference_in_changes_between_members_as_percent_of_their_mean_size": 6.7}, "RPBE against HSE06": {"on_each_member's_sign": {"agree": 3, "disagree": 0}, "on_each_pair's_order": {"agree": 3, "disagree": 0}, "mean_difference": -0.237, "mean_absolute_difference_as_percent_of_the_mean_size": 9.0, "mean_absolute_difference_in_changes_between_members_as_percent_of_their_mean_size": 3.3}}}]}